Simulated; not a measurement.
{"formula": "PtO2", "space_group": "Pnnm", "property": "point defect", "of": {"defect": "interstitial Pt"}, "method": {"name": "r²SCAN supercell at one k-point, searched from several starting structures in PBEsol, relaxed in VASP, given its energies by single points in our DFT code, corrected for its size, and set against HSE06's band edges", "program": "VASP 6.6.1 for the supercells' structures, with our DFT code for their energies, our DFT code for the band edges and the permittivity, and pydefect 0.10.1 for the correction", "known_error": "This sort of defect wasn't checked systematically, but donors' levels deeper than 0.1 eV were 0.4 eV from measured ones on average, and anion vacancies' 0.6 eV; formation energies were 0.5 eV off for Schottky and Frenkel pairs, nearly all in halides, and a like calculation of neutral oxygen vacancies was 0.8 eV off. All those tests but the oxygen vacancies' had VASP's energies for the supercells, and not our DFT code's. The cells weren't relaxed again in our DFT code, which would usually change the energies only slightly."}, "notes": ["Charges from +4 to +2 were calculated, in a supercell of 78 atoms whose images lie 9.6 Å apart. There, at one mean-value k-point, away from Γ, VASP relaxed eleven defect structures with PBEsol, and then, with r²SCAN, the best at each charge that the defect held. A relaxation stops, often at its first step in the second functional, once it is predicted to gain under 4 meV more in the first or 8 meV in the second, and that gain is counted. One that runs out of steps may have up to 50 meV left. The size correction (after Kumagai and Oba) uses a static permittivity of 14.7 to 15.2 by axis.", "Where Pt has a partly filled d or f shell, its levels are less sure, since r²SCAN misplaces such a shell.", "The remaining notes are on the crystal's structure and ground state.", "The measured crystal that matches it was made under high pressure, and may be only metastable at normal pressure."], "caution": "Some of these results are doubtful; see the notes after them.", "values": {"host_band_gap_eV": 2.04, "stable_charges": [2, 1], "further_charges_may_be_stable": true, "transition_levels": [{"charges": "+2/+1", "above_valence_band_eV": null, "below_conduction_band_eV": null}], "formation_energy_with_fermi_level_at_valence_band_top_eV": {"+4": 3.61, "+3": 3.18, "+2": 2.78, "+1": null}, "formation_energy_with_fermi_level_in_mid_gap_eV": 4.82, "growth_for_these_energies": {"chemical_potentials_from_elements_at_0_K_eV": {"Pt": -0.28}, "in_equilibrium_with": ["solid Pt₃O₄ from the Materials Project"]}}, "structure": {"cell": {"a": 4.53, "b": 4.51, "c": 3.147}, "sites": [["Pt", "2a", 0, 0, 0], ["O", "4g", 0.2621, 0.3578, 0]], "relaxed_in": "r²SCAN", "starting_structure": "a measured one from the Crystallography Open Database"}, "ground_state": {"method": "r²SCAN", "program": "our DFT code", "energy_above_hull_meV_per_atom": 0, "magnetic_order": "none"}, "notes_on_the_results": {"notes": ["Aligned by the mean electrostatic potential, HSE06's valence-band top lies 0.93 eV below r²SCAN's, and its conduction-band bottom 0.34 eV above r²SCAN's, whose gap is 0.78 eV with the supercell's settings. These values leave out spin–orbit coupling, which hardly changes the ground state's gap. Unless it is said below, a deep level stays put while those edges move, so its depth changes by that edge's shift.", "The formation energies and levels are from single points in our DFT code with r²SCAN, at the same k-point, on the structures that VASP relaxed: the perfect cell's and the defect's at charges of +4, +3 and +2. The elements' energies are our DFT code's too, as the chemical potentials are. The structures, the spins, the orbitals that decide which states count and the band masses are VASP's. So are r²SCAN's own gap and band edges above.", "The level (+2/+1) isn't settled: at a charge of +1, no state was found that holds its electron, but with a calculated band mass of 2.8 free-electron masses that would be bound too tightly for a hydrogen-like model. It isn't known whether the defect can turn negative.", "At a charge of +2, it has 5 O at 1.93 to 2.35 Å, and one Pt atom has moved 1.2 Å away from it.", "By these energies the crystal can't form from O₂ at 1000 K and 1 bar (−1.10 eV for O), so the growth that needs the least of that gas is taken, whether or not it is the best. From its element at 0 K, whatever else that would form, it costs 0.28 eV less.", "These further numbers aren't settled. With a calculated band mass of 2.8 free-electron masses, a hydrogen-like model would bind the electron at a charge of +1 by roughly 0.67 eV, though it doesn't hold for so tight an orbit.", "Whether a charge more negative than +1 is stable isn't known, since that turns on an energy that this method can't give.", "These numbers aren't settled, and are only for information. With the Fermi level at the valence-band top, the formation energy came out at 4.57 eV or less at a charge of +1 and 6.45 eV or less at 0. A bound isn't a run's energy, but that of the next charge with a weakly bound carrier added.", "At a charge of +3, where it isn't stable, the last carriers may be the band's own, which only so small a cell holds near the defect. The size correction reaches 3.2 eV, so the energy at a charge of +4 and +3 is less sure. Only the nearest neighbours are listed, so longer bonds may be left out.", "The remaining notes are on the crystal's structure and ground state.", "In our tests on compounds of Rh, Ir, Pd, Pt or Au with oxygen or a halogen, so narrow a gap in r²SCAN was typically 45 to 65% narrower than HSE06's, which may itself be too wide."]}, "run_times": {"this_property": ["Our DFT code, r²SCAN single point, 5 runs: from 6 s (6 atoms, 175 k-points) to 1.8 min (79 atoms, 1 k-point, spin-polarised, charged cell) on 4 vCPUs, summing to 3.7 min.", "Our DFT code, HSE06 single point with band energies (6 atoms, 250 k-points, bands at 10 k-points): 53 s on 16 vCPUs (AMD EPYC).", "Our DFT code, r²SCAN single point with band energies (6 atoms, 441 k-points, bands at 4 k-points): 6 s on 4 vCPUs (AMD EPYC).", "Our DFT code, r²SCAN DFPT Γ-point phonons, permittivity and Born charges with their ground state (6 atoms, 350 k-points, further k-points of its own for the field's response): 16 s on 16 vCPUs (AMD EPYC).", "pydefect, finite-size charge corrections, 15 runs: 2 to 3 s each on 4 vCPUs (AMD EPYC), summing to 40 s.", "Its runs, timed or not, include those on the perfect crystal, and any on an element, but not those behind its hull of competing phases."]}}